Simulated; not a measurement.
{"formula": "Y2Pd3Ga9", "space_group": "C2/c", "property": "relaxed structure and formation energy", "method": {"name": "r²SCAN", "program": "dft", "known_error": "On alloys and other crystals with few anions or none in our tests, it missed measured formation enthalpies by 0.05 eV per atom and volumes by 1.5% on average. Its competing phases and elements may have used any of our builds. Put on one zero, their energies agreed within 0.13 meV per atom in nine of ten, but about one magnetic run in fifty ended in another state."}, "notes": ["A learned potential took the relaxation's first steps, and DFT finished it. No distortion of lower symmetry was looked for, except any that an order of spins or orbitals brings, so the crystal may be unstable against one.", "The hull is built from a list of measured and predicted phases of these elements, in the same method. Most of those were relaxed by a learned potential and then loosely by DFT, which in a few left the potential's cell as it was.", "In our tests the cohesive energies of 22 transition metals missed by 0.4 eV per atom on average, and a compound carries its elements' errors in proportion.", "The states at the Fermi level are averaged over about 0.1 eV.", "A label such as Pd1 counts that element's sites, in the structure's order.", "The formation energy is relative to hcp Y (ferromagnetic in r²SCAN, unlike the real metal; the moments lower that metal by about 40 meV per Y atom), fcc Pd (ferromagnetic in r²SCAN, unlike the real metal; the moments lower that metal by about 10 meV per Pd atom) and α-Ga.", "Our list of phases has no other structure of this formula, so none was compared."], "values": {"formation_energy_eV_per_atom": -0.624, "energy_above_hull_meV_per_atom": 21, "cohesive_energy_eV_per_atom": 3.92, "band_gap_eV": 0.0, "states_at_fermi_level_per_eV_per_atom": 0.42, "unenhanced_sommerfeld_coefficient_mJ_per_K2_per_mol_of_atoms": 0.99, "density_g_per_cm3": 7.79, "volume_Å3_per_atom": 17.11, "magnetic_order": "none", "dimensions_of_bonding": 3, "is_polar": false, "nearest_neighbours_Å": {"Pd–Ga": 2.57, "Y–Ga": 3.02}, "neighbours": {"Y": "11 Ga at 3.02 to 3.14 Å", "Pd1 and Pd2": "8 Ga at 2.57 to 2.66 Å", "Ga1 and Ga3": "2 Pd at 2.57 to 2.60 Å, 6 Ga at 2.70 to 2.79 Å and 2 Y at 3.13 to 3.14 Å", "Ga2": "3 Pd (1 at 2.62 and 2 at 2.64 Å), 6 Ga (5 at 2.77 to 2.94 and 1 at 3.34 Å) and 3 Y (1 at 3.03, 1 at 3.05 and 1 at 3.12 Å)", "Ga4": "3 Pd (1 at 2.63 and 2 at 2.66 Å), 5 Ga at 2.78 to 2.90 Å and 2 Y at 3.05 and 3.06 Å", "Ga5": "3 Pd (1 at 2.62 and 2 at 2.63 Å), 5 Ga at 2.75 to 2.96 Å and 3 Y (1 at 3.02, 1 at 3.03 and 1 at 3.12 Å)"}, "shortest_distances_of_other_pairs_Å": {"Y–Pd": 3.45}, "lowest_mixture_of_other_formulas": [{"formula": "Y3Pd2Ga9", "space_group": "Immm", "share_of_atoms": 0.5, "formation_energy_eV_per_atom": -0.712, "structure_is_by_analogy": true}, {"formula": "YPd3Ga8", "space_group": "R-3m", "share_of_atoms": 0.429, "formation_energy_eV_per_atom": -0.564, "structure_is_by_analogy": true}, {"formula": "PdGa", "space_group": "P2_13", "share_of_atoms": 0.071, "formation_energy_eV_per_atom": -0.656, "structure_is_from": "the Materials Project"}], "energy_above_that_mixture_meV_per_atom": 21}, "structure": {"cell": {"a": 13.178, "b": 7.607, "c": 10.508, "beta": 114.52}, "sites": [["Y", "8f", 0.167, 0.0838, 0.2514], ["Pd", "4c", 0.25, 0.25, 0], ["Pd", "8f", 0.086, 0.2465, 0.5016], ["Ga", "4e", 0, 0.3773, 0.25], ["Ga", "8f", 0.0581, 0.0846, 0.9246], ["Ga", "8f", 0.1021, 0.3143, 0.7493], ["Ga", "8f", 0.1067, 0.4156, 0.0719], ["Ga", "8f", 0.2232, 0.4184, 0.4223]], "relaxed_in": "r²SCAN", "before_relaxation": {"source": "a calculated one from the Alexandria database", "space_group": "C2/c", "cell": {"a": 13.328, "b": 7.707, "c": 10.579, "beta": 114.72}, "sites": [["Y", "8f", 0.1678, 0.0834, 0.2512], ["Pd", "4c", 0.25, 0.25, 0], ["Pd", "8f", 0.0855, 0.2457, 0.5006], ["Ga", "4e", 0, 0.3759, 0.25], ["Ga", "8f", 0.0575, 0.0828, 0.9227], ["Ga", "8f", 0.1029, 0.315, 0.7488], ["Ga", "8f", 0.1069, 0.4152, 0.0692], ["Ga", "8f", 0.2242, 0.4174, 0.4222]]}}, "notes_on_the_results": {"notes": ["The relaxed crystal is itself among the listed phases, one from Alexandria.", "No lower state came from starting with parallel or opposed spins."]}, "run_times": {"relaxation_and_ground_state": ["The learned potential PET-MAD, first guess at the structure, which DFT may not use (28 atoms): 13 s on 4 vCPUs (Intel Xeon).", "r²SCAN single point (28 atoms, 18 k-points, spin-polarised): 51 s on 4 vCPUs (Intel Xeon).", "r²SCAN single point, 10 runs: from 11 s (28 atoms, 72 k-points, spin-polarised, light settings) to 95 s (56 atoms, 36 k-points, spin-polarised, light settings) on 16 vCPUs, summing to 5.0 min.", "r²SCAN relaxation (28 atoms, 100 k-points, 5 steps): 19 s on 16 vCPUs (AMD EPYC).", "r²SCAN single point with band energies (28 atoms, 100 k-points, bands at 161 k-points): 1.9 min on 16 vCPUs (Intel Xeon).", "Together these used 2.0 vCPU-hours."]}}